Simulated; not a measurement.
{"formula": "Ni2RhZn6", "space_group": "P-3m1", "property": "electric field gradients and quadrupole couplings", "method": {"name": "r²SCAN", "program": "our DFT code", "known_error": "In our tests on 74 crystals, 83 quadrupole couplings of various elements lay typically 10% from the measured ones, and within 25% four times in five, though small ones can be far off."}, "notes": ["The gradients are for atoms at rest. Vzz is the tensor's principal value of largest size. A coupling is the size of eQVzz/h, for the isotope's tabulated quadrupole moment Q (Stone, IAEA, INDC(NDS)-0833, 2021). A site's number counts its element's sites in the structure's order.", "The gradient at Ni is less sure than the known error says. In our repeats of gradients over 0.3 × 10²¹ V/m² that passed our other checks, our DFT code's and VASP's sizes differed by over a quarter at 17 of 48 sites of Ni and 12 of 44 of Ir, against 4% of all others."], "caution": "Some of these results are doubtful; see the notes after them.", "structure": {"cell": {"a": 4.14, "c": 7.733}, "sites": [["Ni", "2d", "1/3", "2/3", 0.2292], ["Rh", "1a", 0, 0, 0], ["Zn", "2c", 0, 0, 0.3222], ["Zn", "2d", "1/3", "2/3", 0.5582], ["Zn", "2d", "1/3", "2/3", 0.8929]], "relaxed_in": "r²SCAN", "starting_structure": "a calculated one from the Alexandria database"}, "values": {"sites": {"Ni": {"Vzz_1e21_V_per_m2": 0.3, "asymmetry": 0.0, "isotope": "61Ni", "quadrupole_coupling_size_MHz": 1.17, "highest_NQR_line_MHz": 0.584}, "Rh": {"Vzz_1e21_V_per_m2": -2.35, "asymmetry": 0.0}, "Zn1": {"Vzz_1e21_V_per_m2": 0.47, "asymmetry": 0.0, "Vzz_axis": "along c (along its bonds to Rh and Zn)", "isotope": "67Zn", "quadrupole_coupling_size_MHz": 1.39, "highest_NQR_line_MHz": 0.416}, "Zn2": {"Vzz_1e21_V_per_m2": -1.74, "asymmetry": 0.0, "Vzz_axis": "along c (along its bonds to Ni and Zn)", "isotope": "67Zn", "quadrupole_coupling_size_MHz": 5.13, "highest_NQR_line_MHz": 1.54}, "Zn3": {"Vzz_1e21_V_per_m2": 2.95, "asymmetry": 0.0, "Vzz_axis": "along c (along its bonds to Ni and Zn)", "isotope": "67Zn", "quadrupole_coupling_size_MHz": 8.71, "highest_NQR_line_MHz": 2.61}}}, "ground_state": {"method": "r²SCAN", "program": "our DFT code", "energy_above_hull_meV_per_atom": 88, "magnetic_order": "none"}, "notes_on_the_results": {"notes": ["At Zn1, a coarser mesh of k-points changes the gradient by 7%.", "At Ni and Rh, a coarser mesh of k-points may change the gradient by up to a quarter, or by 0.04 × 10²¹ V/m² where it is small."]}, "run_times": {"this_property": ["Our DFT code, r²SCAN single point with electric field gradients, 2 runs (9 atoms): 14 s (1,944 k-points) and 17 s (4,400 k-points) on 16 vCPUs (AMD EPYC)."]}}